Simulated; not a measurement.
{"formula": "C2H6BaN8O4", "space_group": "C2/c", "property": "electric field gradients and quadrupole couplings", "method": {"name": "r²SCAN+rVV10", "program": "dft", "known_error": "In our tests on 74 crystals, 83 quadrupole couplings of various elements lay typically 10% from the measured ones, and within 25% four times in five, though small ones can be far off."}, "notes": ["The gradients are for atoms at rest. Vzz is the tensor's principal value of largest size. A coupling is the size of eQVzz/h, for the isotope's tabulated quadrupole moment Q (Stone, IAEA, INDC(NDS)-0833, 2021). A site's number counts its element's sites in the structure's order.", "Our tests had no ²H, and no ¹⁴N in a molecule. Where water or a CH₃, NH₃ or NH₄ group turns, a measured coupling is an average, and can be far smaller.", "The remaining notes are on the crystal's structure and ground state.", "The gap in r²SCAN+rVV10 is typically 20 to 30% too narrow, by our tests."], "caution": "Some of these results are doubtful; see the notes after them.", "structure": {"cell": {"a": 15.451, "b": 6.156, "c": 9.143, "beta": 107.06}, "sites": [["Ba", "4e", 0, 0.1416, 0.25], ["C", "8f", 0.1931, 0.4619, 0.8533], ["O", "8f", 0.0101, 0.2451, 0.5673], ["O", "8f", 0.1077, 0.4836, 0.8116], ["N", "8f", 0.1644, 0.0228, 0.0072], ["N", "8f", 0.1678, 0.0971, 0.1413], ["N", "8f", 0.2461, 0.387, 0.7707], ["N", "8f", 0.25, 0.4878, 0.4921], ["H", "8f", 0.044, 0.3188, 0.9234], ["H", "8f", 0.0578, 0.3279, 0.6411], ["H", "8f", 0.2377, 0.4333, 0.5944]], "relaxed_in": "r²SCAN+rVV10", "starting_structure": "a measured one from the Crystallography Open Database"}, "values": {"sites": {"Ba": {"Vzz_1e21_V_per_m2": -3.82, "asymmetry": 0.4, "isotope": "137Ba", "quadrupole_coupling_size_MHz": 21.8, "highest_NQR_line_MHz": 11.2}, "C": {"Vzz_1e21_V_per_m2": 1.52, "asymmetry": 0.88}, "O1": {"Vzz_1e21_V_per_m2": -12.7, "asymmetry": 0.84, "isotope": "17O", "quadrupole_coupling_size_MHz": 7.86, "highest_NQR_line_MHz": 2.13}, "O2": {"Vzz_1e21_V_per_m2": 13.3, "asymmetry": 0.55, "isotope": "17O", "quadrupole_coupling_size_MHz": 8.22, "highest_NQR_line_MHz": 2.34}, "N1": {"Vzz_1e21_V_per_m2": -7.76, "asymmetry": 0.88, "Vzz_axis": "at 48° to its shortest bond (to N)", "isotope": "14N", "quadrupole_coupling_size_MHz": 3.83, "highest_NQR_line_MHz": 3.72}, "N2": {"Vzz_1e21_V_per_m2": -8.59, "asymmetry": 0.54, "Vzz_axis": "at 54° to its shortest bond (to N)", "isotope": "14N", "quadrupole_coupling_size_MHz": 4.24, "highest_NQR_line_MHz": 3.76}, "N3": {"Vzz_1e21_V_per_m2": 6.94, "asymmetry": 0.78, "Vzz_axis": "at 24° to its shortest bond (to N)", "isotope": "14N", "quadrupole_coupling_size_MHz": 3.43, "highest_NQR_line_MHz": 3.25}, "N4": {"Vzz_1e21_V_per_m2": 5.84, "asymmetry": 0.72, "Vzz_axis": "at 78° to the line to its nearest atom, an H", "isotope": "14N", "quadrupole_coupling_size_MHz": 2.89, "highest_NQR_line_MHz": 2.68}, "H1": {"Vzz_1e21_V_per_m2": 3.68, "asymmetry": 0.1, "isotope": "2H", "quadrupole_coupling_size_MHz": 0.254, "highest_NQR_line_MHz": 0.197}, "H2": {"Vzz_1e21_V_per_m2": 3.41, "asymmetry": 0.11, "isotope": "2H", "quadrupole_coupling_size_MHz": 0.236, "highest_NQR_line_MHz": 0.184}, "H3": {"Vzz_1e21_V_per_m2": 1.79, "asymmetry": 0.26, "isotope": "2H", "quadrupole_coupling_size_MHz": 0.124, "highest_NQR_line_MHz": 0.101}}}, "ground_state": {"method": "r²SCAN+rVV10", "program": "dft", "energy_above_hull_meV_per_atom": 204, "magnetic_order": "none"}, "notes_on_the_results": {"notes": ["By Löwdin's projections, N1's p orbital along the axis of Vzz holds 1.45 electrons, and the two across it 1.09 each on average; N2's p orbital along the axis of Vzz holds 1.46 electrons, and the two across it 1.07 each on average; N3's p orbital along the axis of Vzz holds 1.02 electrons, and the two across it 1.42 each on average. These counts move charge from anions to cations, so they compare only between sites with like neighbours, and to about 0.03 electron. In our tests such counts followed large changes of a gradient, but not always those of about 10%.", "Where the asymmetry is near 1, Vzz's sign and axis say little."]}, "run_times": {"this_property": ["r²SCAN+rVV10 single point with electric field gradients (42 atoms, 96 k-points): 15 s on 16 vCPUs (AMD EPYC).", "r²SCAN+rVV10 single point (42 atoms, 96 k-points): 23 s on 16 vCPUs (AMD EPYC).", "Together these used 10 vCPU-minutes."]}}